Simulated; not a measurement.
{"formula": "BaCaMgP2", "space_group": "Cmc2_1", "property": "spin–orbit splittings at the band edges", "method": {"name": "r²SCAN with spin–orbit coupling", "program": "dft", "known_error": "In our tests on 11 semiconductors with no atom heavier than tellurium, r²SCAN's split-off energies were typically 5% under the measured ones (in Carrier and Wei, arXiv:cond-mat/0403409), while its gaps are usually too narrow, and its spin splittings have had only one test against measurement (Sakano et al., arXiv:1205.3005)."}, "notes": ["The bands, and so the gap, were made self-consistent with spin–orbit coupling, with no atom moved.", "Coordinates of k are in the reciprocal axes of the conventional cell."], "caution": "The crystal's structure or ground state is in some doubt; see the notes after the results.", "values": {"r²SCAN_gap_without_the_coupling_eV": 1.07, "r²SCAN_gap_with_the_coupling_eV": 1.07, "valence_top_at": "Γ", "conduction_bottom_at": "zone-boundary point k = (0, 1, 0)", "valence_spin_splitting_meV": 0, "valence_spin_splitting_coefficient_α_eV_Å": 0.09, "conduction_spin_splitting_meV": 0, "conduction_spin_splitting_coefficient_α_eV_Å": "under 0.05"}, "structure": {"cell": {"a": 4.34, "b": 17.305, "c": 6.976}, "sites": [["Ba", "4a", 0, 0.1988, 0], ["Ca", "4a", 0, 0.0271, 0.2953], ["Mg", "4a", 0, 0.4078, 0.131], ["P", "4a", 0, 0.1617, 0.5381], ["P", "4a", 0, 0.4469, 0.5028]], "relaxed_in": "r²SCAN+rVV10", "starting_structure": "a calculated one from the Open Quantum Materials Database"}, "ground_state": {"method": "r²SCAN+rVV10", "program": "dft", "energy_above_hull_meV_per_atom": 0, "magnetic_order": "none"}, "notes_on_the_results": {"notes": ["Without the coupling, neither edge is a threefold level that lies clear of the other bands, so no split-off energy is given.", "Spins at the valence edge: the band's two branches lie within 1 meV of each other. Near Γ they part by 2αk, with a linear coefficient α of 0.09 eV Å across [0 0 1] and next to nothing along it. The spins turn the opposite way to k as k goes round the point, in Dresselhaus's pattern. Their component along any one axis makes up at most 68% of their squared length, with each direction of k weighted by its splitting squared. By the same measure, Rashba's pattern makes up 3%.", "Spins at the conduction edge: the band's two branches lie within 1 meV of each other. Near the zone-boundary point k = (0, 1, 0) they have no splitting that is linear in k, or one with a coefficient under 0.05 eV Å.", "The remaining notes are on the crystal's structure and ground state.", "At its size, the gap in r²SCAN+rVV10 is typically 20 to 40% too narrow, by our tests, and can be under half the real one."]}, "run_times": {"this_property": ["r²SCAN single point, 2 runs (10 atoms): 8 s (40 k-points) and 17 s (162 k-points) on 4 vCPUs (AMD EPYC).", "r²SCAN single point with band energies, 2 runs (10 atoms, 40 k-points): 10 s (bands at 8 k-points) and 21 s (bands at 63 k-points) on 4 vCPUs (AMD EPYC).", "r²SCAN+SOC single point with band energies (10 atoms, 40 k-points, with a search for the band edges over many further k-points): 31 s on 16 vCPUs (AMD EPYC).", "Together these used 12 vCPU-minutes."]}}